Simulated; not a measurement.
{"formula": "FePt", "space_group": "Pmma", "property": "plasma frequency and Fermi velocity", "method": {"name": "r²SCAN", "program": "The DFT code and BoltzTraP2 26.3.1", "known_error": "In our tests on 28 metals, its plasma frequencies missed the measured ones by 13% in the median and were mostly too high, most of all in the magnets Fe and FeSn, at 1.7 and 2.6 times the measured."}, "notes": ["BoltzTraP2 interpolated the bands from 1485 irreducible k-points. The sums over the Fermi surface are at 300 K, without spin–orbit coupling. The plasma frequency is Drude's, unscreened. All electrons are taken to have one mean free path λ, which isn't calculated. Correlations that make electrons heavier are left out.", "These are the figures of the magnetic order that is given, and can change much with that order.", "The remaining notes are on the crystal's structure and ground state.", "r²SCAN puts the magnetic metals Cr, Fe and Co too low in energy beside many of their compounds, so one that has been made can seem unstable, most of all where that element is among its competing phases.", "r²SCAN can give a metal moments that are too large, or that the real one lacks, and can choose the wrong order."], "caution": "The crystal's structure or ground state is in some doubt; see the notes after the results.", "values": {"plasma_frequency_eV": 6.19, "rms_fermi_velocity_1e5_m_per_s": 6.31, "resistivity_times_mean_free_path_1e-16_ohm_m2": 9.97, "lowest_plasma_frequency_eV": 5.92, "highest_plasma_frequency_eV": 6.44, "resistivity_times_mean_free_path_along_best_axis_1e-16_ohm_m2": 7.36, "resistivity_times_mean_free_path_along_worst_axis_1e-16_ohm_m2": 12.2, "spin_polarisation_of_current_percent": 57}, "structure": {"cell": {"a": 4.456, "b": 2.716, "c": 4.627}, "sites": [["Fe", "2e", 0.25, 0, 0.1864], ["Pt", "2f", 0.25, 0.5, 0.6902]], "relaxed_in": "r²SCAN", "starting_structure": "a calculated one from the Alexandria database"}, "ground_state": {"method": "r²SCAN", "program": "dft", "energy_above_hull_meV_per_atom": 40, "magnetic_order": "ferromagnetic"}, "notes_on_the_results": {"notes": ["The plasma frequency is 6.44 eV along b, 6.22 along a and 5.92 along c, with a root mean square of 6.19.", "The resistivity times λ is 7.36 × 10⁻¹⁶ Ω m² along b, 12.0 along c and 12.2 along a, with a harmonic mean of 9.97.", "The mean plasma frequency is 5.49 eV for the majority spin and 2.86 eV for the minority spin, which add in squares. In these sums the two spins have 0.13 and 0.39 states per eV and atom, with root-mean-square velocities of 11.3 and 3.35 × 10⁵ m/s. With one relaxation time, the current's spin polarisation is 57%, in favour of the majority spin.", "The remaining notes are on the crystal's structure and ground state.", "The crystal lies 40 meV per atom above another structure of this formula, a measured one (COD 1540807) in space group P4/mmm."]}, "run_times": {"this_property": ["r²SCAN single point with band energies, 6 runs (4 atoms, 3,740 k-points, spin-polarised): from 15 s (bands at 236 k-points) to 32 s (bands at 743 k-points) on 16 vCPUs (AMD EPYC), summing to 2.2 min.", "BoltzTraP2, band interpolation and Boltzmann transport, 3 runs (4 atoms, 13 bands): from 20 s (549 irreducible k-points) to 36 s (1,485 irreducible k-points) on 4 vCPUs, summing to 79 s.", "Together these used 40 vCPU-minutes."]}}